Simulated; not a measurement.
{"formula": "BaSrNi2As4", "space_group": "Amm2", "property": "relaxed structure and formation energy", "method": {"name": "r²SCAN", "program": "dft", "known_error": "On compounds other than oxides and halides in our tests, it missed measured formation enthalpies by 0.06 eV per atom and volumes by 1.6% on average. Its competing phases and elements may have used one too. Put on one zero, their energies agreed within 0.13 meV per atom in nine of ten, but about one magnetic run in fifty ended in another state."}, "notes": ["A learned potential took the relaxation's first steps, and DFT finished it. No distortion of lower symmetry was looked for, except any that an order of spins or orbitals brings, so the crystal may be unstable against one.", "The hull is built from a list of measured and predicted phases of these elements, in the same method. Most of those were relaxed by a learned potential and then loosely by DFT, which in a few left the potential's cell as it was.", "In our tests the cohesive energies of 22 transition metals missed by 0.4 eV per atom on average, and a compound carries its elements' errors in proportion.", "The states at the Fermi level are averaged over about 0.1 eV.", "A label such as Ni1 counts that element's sites, in the structure's order.", "Our list of phases has no other structure of this formula, so none was compared."], "structure": {"cell": {"a": 4.437, "b": 4.532, "c": 16.574}, "sites": [["Ba", "2a", 0, 0, 0], ["Sr", "2b", 0.5, 0, 0.2107], ["Ni", "2a", 0, 0, 0.7927], ["Ni", "2b", 0.5, 0, 0.4129], ["As", "2a", 0, 0, 0.3527], ["As", "2a", 0, 0, 0.6509], ["As", "2b", 0.5, 0, 0.5625], ["As", "2b", 0.5, 0, 0.8517]], "relaxed_in": "r²SCAN", "before_relaxation": {"source": "a calculated one from the Open Quantum Materials Database", "space_group": "Amm2", "cell": {"a": 4.463, "b": 4.525, "c": 16.719}, "sites": [["Ba", "2a", 0, 0, 0], ["Sr", "2b", 0.5, 0, 0.2108], ["Ni", "2a", 0, 0, 0.7918], ["Ni", "2b", 0.5, 0, 0.4142], ["As", "2a", 0, 0, 0.3526], ["As", "2a", 0, 0, 0.6508], ["As", "2b", 0.5, 0, 0.5626], ["As", "2b", 0.5, 0, 0.8519]]}}, "values": {"formation_energy_eV_per_atom": -0.804, "energy_above_hull_meV_per_atom": 21, "cohesive_energy_eV_per_atom": 3.88, "band_gap_eV": 0.0, "states_at_fermi_level_per_eV_per_atom": 0.35, "unenhanced_sommerfeld_coefficient_mJ_per_K2_per_mol_of_atoms": 0.82, "density_g_per_cm3": 6.4, "volume_Å3_per_atom": 20.83, "magnetic_order": "none", "dimensions_of_bonding": 3, "is_polar": true, "nearest_neighbours_Å": {"Ni–As": 2.35, "Sr–As": 3.23, "Ba–As": 3.31}, "neighbours": {"Ba": "10 As at 3.31 to 3.37 Å", "Sr": "10 As at 3.23 to 3.34 Å and 5 Ni (1 at 3.35 and 4 at 3.45 Å)", "Ni1": "5 As (1 at 2.35, 2 at 2.42 and 2 at 2.47 Å) [NiAs₅ square pyramid]", "Ni2": "5 As (2 at 2.43 and 3 at 2.48 Å) [NiAs₅ square pyramid]", "As1 and As4": "4 Ni at 2.42 to 2.48 Å, 2 Sr at 3.23 to 3.26 Å and 2 Ba at 3.31 to 3.33 Å", "As2": "1 Ni at 2.35 Å, 2 As at 2.66 Å, 4 Sr at 3.32 Å and 2 Ba at 3.37 Å", "As3": "1 Ni at 2.48 Å, 2 As at 2.66 Å, 4 Ba at 3.34 Å and 2 Sr at 3.34 Å"}, "shortest_distances_of_other_pairs_Å": {"Ba–Ni": 3.44, "Ni–Ni": 3.75}, "lowest_mixture_of_other_formulas": [{"formula": "SrNiAs2", "space_group": "Cmcm", "share_of_atoms": 0.5, "formation_energy_eV_per_atom": -0.81, "structure_is_from": "Alexandria"}, {"formula": "Ba3As4", "space_group": "Fdd2", "share_of_atoms": 0.265, "formation_energy_eV_per_atom": -1.203, "structure_is_by_analogy": true}, {"formula": "BaNi9As5", "space_group": "P6_3/mmc", "share_of_atoms": 0.174, "formation_energy_eV_per_atom": -0.484, "structure_is_from": "the Materials Project"}, {"formula": "NiAs2", "space_group": "Pnnm", "share_of_atoms": 0.061, "formation_energy_eV_per_atom": -0.28, "structure_is_from": "the Materials Project"}], "energy_above_that_mixture_meV_per_atom": 21}, "notes_on_the_results": {"notes": ["Through its 10 As, Ba shares faces with 4 Ba, 2 Sr and 5 Ni, edges with 8 Sr, and corners with 4 Ba and 6 Ni. Through its 10 As, Sr shares faces with 2 Ba, 4 Sr and 5 Ni, edges with 8 Ba, and corners with 4 Sr and 6 Ni. Through its 5 As, Ni1 shares faces with 1 Ba and 4 Sr, edges with 4 Ni, and corners with 6 Ba and 4 Ni (Ni–As–Ni 132 to 133°). Through its 5 As, Ni2 shares faces with 4 Ba and 1 Sr, edges with 4 Ni, and corners with 6 Sr and 4 Ni (Ni–As–Ni 132°).", "The formation energy is relative to bcc Ba, fcc Sr (ferromagnetic in r²SCAN, unlike the real metal; the moments lower that metal by about 8 meV per Sr atom), ferromagnetic fcc Ni and black As (not its usual form).", "No lower state came from starting with parallel or opposed spins."]}, "run_times": {"relaxation_and_ground_state": ["The learned potential PET-OMat, first guess at the structure, which DFT may not use (8 atoms): 7 s on 4 vCPUs (Intel Xeon).", "r²SCAN single point, 10 runs (8 atoms): from 16 s (240 k-points, light settings) to 43 s (224 k-points, spin-polarised, light settings) on 4 vCPUs (AMD EPYC), summing to 4.6 min.", "r²SCAN single point, 4 runs (16 atoms, spin-polarised, light settings): from 18 s (112 k-points) to 35 s (144 k-points) on 16 vCPUs (AMD EPYC), summing to 1.7 min.", "r²SCAN relaxation (8 atoms, 280 k-points, 5 steps): 18 s on 16 vCPUs (AMD EPYC).", "r²SCAN single point with band energies (8 atoms, 280 k-points, bands at 238 k-points): 17 s on 16 vCPUs (AMD EPYC).", "Together these used 55 vCPU-minutes."]}}